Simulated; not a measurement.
{"series": "Ions by the loss of Cl from CuClX, in the gas", "what_changes": "the ligand X", "about": "These values are gathered from the members' own records, and the series may have further members that aren't given here. A pair of members is compared in the methods that have both. The methods disagree on it if two put it in opposite orders, each by more than any stated margin, and it's otherwise too close to tell if one is within that margin. Signs are counted likewise. A percentage is null where the mean size is within the margin. Agreement between methods doesn't show that they're right.", "quantities": [{"quantity": "the threshold at 0 K of dissociative attachment, with the electron on what is lost, in eV", "methods_and_checks": ["A threshold is the least energy that an electron has to bring for the parts at rest, with no barrier or resonance calculated, and a negative one means that the step gives out energy. Single points in PySCF, in a triple-zeta basis with diffuse functions (quadruple zeta for CCSD(T)), on ωB97X-D3(BJ) structures, with a shared spin–orbit shift and, unless the value is vertical, zero-point energy. A member may never have been made. Each ion has the lowest form that any start reached. Other isomers weren't searched for, and may lie lower. Thresholds of attachment aren't checked against measurements."], "members": [{"member": "e⁻ + CuHCl → CuH + Cl⁻ (X = H)", "ωB97M-V": -1.08, "PBE0-D3(BJ)": -0.97, "r²SCAN-D4": -0.9, "B2GP-PLYP-D3(BJ)": -1.62, "CCSD(T)": -1.14}, {"member": "e⁻ + CuFCl → CuF + Cl⁻ (X = F)", "note": "In r²SCAN-D4, CuFCl slid away from the electronic state that it started in.", "ωB97M-V": -0.7, "PBE0-D3(BJ)": -0.49, "r²SCAN-D4": -0.19, "B2GP-PLYP-D3(BJ)": -1.15, "CCSD(T)": -0.69}, {"member": "e⁻ + CuCl2 → CuCl + Cl⁻ (X = Cl)", "note": "The double hybrid lies 0.62 eV outside the other functionals' range for this value. Either side may be wrong, as where one determinant describes a species badly.", "ωB97M-V": -1.05, "PBE0-D3(BJ)": -0.76, "r²SCAN-D4": -0.37, "B2GP-PLYP-D3(BJ)": -1.67, "CCSD(T)": -1.04}, {"member": "e⁻ + CuClBr → CuBr + Cl⁻ (X = Br)", "note": "The double hybrid lies 0.66 eV outside the other functionals' range for this value. Either side may be wrong, as where one determinant describes a species badly.", "ωB97M-V": -1.06, "PBE0-D3(BJ)": -0.77, "r²SCAN-D4": -0.35, "B2GP-PLYP-D3(BJ)": -1.72, "CCSD(T)": -1.06}, {"member": "e⁻ + CuCl(NH2) → Cu(NH2) + Cl⁻ (X = NH2, amido)", "note": "The double hybrid lies 0.81 eV outside the other functionals' range for this value. Either side may be wrong, as where one determinant describes a species badly.", "ωB97M-V": -0.09, "PBE0-D3(BJ)": 0.13, "r²SCAN-D4": 0.43, "B2GP-PLYP-D3(BJ)": -0.9, "CCSD(T)": -0.13}, {"member": "e⁻ + CuCl(OH) → Cu(OH) + Cl⁻ (X = OH, hydroxo)", "note": "The double hybrid lies 0.68 eV outside the other functionals' range for this value. Either side may be wrong, as where one determinant describes a species badly.", "ωB97M-V": -0.48, "PBE0-D3(BJ)": -0.23, "r²SCAN-D4": 0.08, "B2GP-PLYP-D3(BJ)": -1.16, "CCSD(T)": -0.55}], "agreement": {"margin": 0.05, "all methods": {"on_each_member's_sign": {"agree": 4, "disagree": 2}, "on_each_pair's_order": {"agree": 11, "disagree": 1, "too_close_to_tell": 3}}, "PBE0-D3(BJ) against ωB97M-V": {"on_each_member's_sign": {"agree": 5, "disagree": 1}, "on_each_pair's_order": {"agree": 12, "disagree": 0, "too_close_to_tell": 3}, "mean_difference": 0.228, "mean_absolute_difference_as_percent_of_the_mean_size": 30.7, "mean_absolute_difference_in_changes_between_members_as_percent_of_their_mean_size": 16.6}, "r²SCAN-D4 against ωB97M-V": {"on_each_member's_sign": {"agree": 4, "disagree": 2}, "on_each_pair's_order": {"agree": 12, "disagree": 0, "too_close_to_tell": 3}, "mean_difference": 0.527, "mean_absolute_difference_as_percent_of_the_mean_size": 70.9, "mean_absolute_difference_in_changes_between_members_as_percent_of_their_mean_size": 45.5}, "B2GP-PLYP-D3(BJ) against ωB97M-V": {"on_each_member's_sign": {"agree": 6, "disagree": 0}, "on_each_pair's_order": {"agree": 11, "disagree": 0, "too_close_to_tell": 4}, "mean_difference": -0.627, "mean_absolute_difference_as_percent_of_the_mean_size": 84.3, "mean_absolute_difference_in_changes_between_members_as_percent_of_their_mean_size": 32.1}, "CCSD(T) against ωB97M-V": {"on_each_member's_sign": {"agree": 6, "disagree": 0}, "on_each_pair's_order": {"agree": 12, "disagree": 0, "too_close_to_tell": 3}, "mean_difference": -0.025, "mean_absolute_difference_as_percent_of_the_mean_size": 4.3, "mean_absolute_difference_in_changes_between_members_as_percent_of_their_mean_size": 9.2}}}, {"quantity": "the threshold at 0 K of dissociative ionisation, in eV", "methods_and_checks": ["A threshold is the least energy that an electron has to bring for the parts at rest, with no barrier or resonance calculated, and a negative one means that the step gives out energy. Single points in PySCF, in a triple-zeta basis with diffuse functions (quadruple zeta for CCSD(T)), on ωB97X-D3(BJ) structures, with a shared spin–orbit shift and, unless the value is vertical, zero-point energy. A member may never have been made. Each ion has the lowest form that any start reached. Other isomers weren't searched for, and may lie lower. The check that follows covers only the members that are marked as within it. On 16 measured thresholds of dissociative ionisation (of halomethanes, three hydrides and three carbonyls), ωB97M-V is off by a mean of 0.25 eV (2.1%), which passes the limit of 3% that was set beforehand, as do its trends."], "members": [{"member": "e⁻ + CuHCl → CuH⁺ + Cl + 2 e⁻ (X = H)", "ωB97M-V": 11.88, "PBE0-D3(BJ)": 11.92, "r²SCAN-D4": 12.13, "B2GP-PLYP-D3(BJ)": 11.88, "CCSD(T)": 11.87}, {"member": "e⁻ + CuFCl → CuF⁺ + Cl + 2 e⁻ (X = F)", "note": "In r²SCAN-D4, CuFCl slid away from the electronic state that it started in.", "ωB97M-V": 13.25, "PBE0-D3(BJ)": 13.29, "r²SCAN-D4": 13.66, "B2GP-PLYP-D3(BJ)": 13.32, "CCSD(T)": 13.38}, {"member": "e⁻ + CuCl2 → CuCl⁺ + Cl + 2 e⁻ (X = Cl)", "note": "The double hybrid lies 0.62 eV outside the other functionals' range for this value. Either side may be wrong, as where one determinant describes a species badly.", "ωB97M-V": 12.58, "PBE0-D3(BJ)": 12.7, "r²SCAN-D4": 13.03, "B2GP-PLYP-D3(BJ)": 11.96, "CCSD(T)": 12.61}, {"member": "e⁻ + CuClBr → CuBr⁺ + Cl + 2 e⁻ (X = Br)", "note": "The double hybrid lies 0.66 eV outside the other functionals' range for this value. Either side may be wrong, as where one determinant describes a species badly.", "ωB97M-V": 12.0, "PBE0-D3(BJ)": 12.22, "r²SCAN-D4": 12.61, "B2GP-PLYP-D3(BJ)": 11.34, "CCSD(T)": 12.03}, {"member": "e⁻ + CuCl(NH2) → Cu(NH2)⁺ + Cl + 2 e⁻ (X = NH2, amido)", "note": "The double hybrid lies 0.81 eV outside the other functionals' range for this value. Either side may be wrong, as where one determinant describes a species badly.", "ωB97M-V": 11.37, "PBE0-D3(BJ)": 11.5, "r²SCAN-D4": 11.92, "B2GP-PLYP-D3(BJ)": 10.56, "CCSD(T)": 11.34}, {"member": "e⁻ + CuCl(OH) → Cu(OH)⁺ + Cl + 2 e⁻ (X = OH, hydroxo)", "ωB97M-V": 12.31, "PBE0-D3(BJ)": 12.43, "r²SCAN-D4": 12.78, "B2GP-PLYP-D3(BJ)": 11.79, "CCSD(T)": 12.36}], "agreement": {"margin": 0.05, "all methods": {"on_each_member's_sign": {"agree": 6, "disagree": 0}, "on_each_pair's_order": {"agree": 13, "disagree": 2}}, "PBE0-D3(BJ) against ωB97M-V": {"on_each_member's_sign": {"agree": 6, "disagree": 0}, "on_each_pair's_order": {"agree": 15, "disagree": 0}, "mean_difference": 0.112, "mean_absolute_difference_as_percent_of_the_mean_size": 0.9, "mean_absolute_difference_in_changes_between_members_as_percent_of_their_mean_size": 9.9}, "r²SCAN-D4 against ωB97M-V": {"on_each_member's_sign": {"agree": 6, "disagree": 0}, "on_each_pair's_order": {"agree": 15, "disagree": 0}, "mean_difference": 0.457, "mean_absolute_difference_as_percent_of_the_mean_size": 3.7, "mean_absolute_difference_in_changes_between_members_as_percent_of_their_mean_size": 19.0}, "B2GP-PLYP-D3(BJ) against ωB97M-V": {"on_each_member's_sign": {"agree": 6, "disagree": 0}, "on_each_pair's_order": {"agree": 13, "disagree": 2}, "mean_difference": -0.423, "mean_absolute_difference_as_percent_of_the_mean_size": 3.7, "mean_absolute_difference_in_changes_between_members_as_percent_of_their_mean_size": 54.9}, "CCSD(T) against ωB97M-V": {"on_each_member's_sign": {"agree": 6, "disagree": 0}, "on_each_pair's_order": {"agree": 15, "disagree": 0}, "mean_difference": 0.0333, "mean_absolute_difference_as_percent_of_the_mean_size": 0.4, "mean_absolute_difference_in_changes_between_members_as_percent_of_their_mean_size": 8.3}}}, {"quantity": "the threshold at 0 K of dissociative attachment, with the electron on what remains, in eV", "methods_and_checks": ["A threshold is the least energy that an electron has to bring for the parts at rest, with no barrier or resonance calculated, and a negative one means that the step gives out energy. Single points in PySCF, in a triple-zeta basis with diffuse functions (quadruple zeta for CCSD(T)), on ωB97X-D3(BJ) structures, with a shared spin–orbit shift and, unless the value is vertical, zero-point energy. A member may never have been made. Each ion has the lowest form that any start reached. Other isomers weren't searched for, and may lie lower. Thresholds of attachment aren't checked against measurements."], "members": [{"member": "e⁻ + CuHCl → CuH⁻ + Cl (X = H)", "ωB97M-V": 2.18, "PBE0-D3(BJ)": 2.08, "r²SCAN-D4": 2.1, "B2GP-PLYP-D3(BJ)": 1.52, "CCSD(T)": 1.98}, {"member": "e⁻ + CuFCl → CuF⁻ + Cl (X = F)", "note": "In r²SCAN-D4, CuFCl slid away from the electronic state that it started in.", "ωB97M-V": 1.7, "PBE0-D3(BJ)": 1.7, "r²SCAN-D4": 1.87, "B2GP-PLYP-D3(BJ)": 1.11, "CCSD(T)": 1.61}, {"member": "e⁻ + CuCl2 → CuCl⁻ + Cl (X = Cl)", "note": "The double hybrid lies 0.75 eV outside the other functionals' range for this value. Either side may be wrong, as where one determinant describes a species badly.", "ωB97M-V": 1.26, "PBE0-D3(BJ)": 1.36, "r²SCAN-D4": 1.64, "B2GP-PLYP-D3(BJ)": 0.51, "CCSD(T)": 1.15}, {"member": "e⁻ + CuClBr → CuBr⁻ + Cl (X = Br)", "note": "The double hybrid lies 0.78 eV outside the other functionals' range for this value. Either side may be wrong, as where one determinant describes a species badly.", "ωB97M-V": 1.21, "PBE0-D3(BJ)": 1.34, "r²SCAN-D4": 1.64, "B2GP-PLYP-D3(BJ)": 0.44, "CCSD(T)": 1.09}, {"member": "e⁻ + CuCl(NH2) → Cu(NH2)⁻ + Cl (X = NH2, amido)", "note": "The double hybrid lies 0.93 eV outside the other functionals' range for this value. Either side may be wrong, as where one determinant describes a species badly.", "ωB97M-V": 2.87, "PBE0-D3(BJ)": 2.92, "r²SCAN-D4": 3.15, "B2GP-PLYP-D3(BJ)": 1.94, "CCSD(T)": 2.7}, {"member": "e⁻ + CuCl(OH) → Cu(OH)⁻ + Cl (X = OH, hydroxo)", "note": "The double hybrid lies 0.80 eV outside the other functionals' range for this value. Either side may be wrong, as where one determinant describes a species badly.", "ωB97M-V": 2.21, "PBE0-D3(BJ)": 2.27, "r²SCAN-D4": 2.48, "B2GP-PLYP-D3(BJ)": 1.41, "CCSD(T)": 2.03}], "agreement": {"margin": 0.05, "all methods": {"on_each_member's_sign": {"agree": 6, "disagree": 0}, "on_each_pair's_order": {"agree": 13, "disagree": 1, "too_close_to_tell": 1}}, "PBE0-D3(BJ) against ωB97M-V": {"on_each_member's_sign": {"agree": 6, "disagree": 0}, "on_each_pair's_order": {"agree": 13, "disagree": 0, "too_close_to_tell": 2}, "mean_difference": 0.04, "mean_absolute_difference_as_percent_of_the_mean_size": 3.8, "mean_absolute_difference_in_changes_between_members_as_percent_of_their_mean_size": 12.6}, "r²SCAN-D4 against ωB97M-V": {"on_each_member's_sign": {"agree": 6, "disagree": 0}, "on_each_pair's_order": {"agree": 13, "disagree": 0, "too_close_to_tell": 2}, "mean_difference": 0.242, "mean_absolute_difference_as_percent_of_the_mean_size": 14.1, "mean_absolute_difference_in_changes_between_members_as_percent_of_their_mean_size": 27.4}, "B2GP-PLYP-D3(BJ) against ωB97M-V": {"on_each_member's_sign": {"agree": 6, "disagree": 0}, "on_each_pair's_order": {"agree": 13, "disagree": 0, "too_close_to_tell": 2}, "mean_difference": -0.75, "mean_absolute_difference_as_percent_of_the_mean_size": 39.4, "mean_absolute_difference_in_changes_between_members_as_percent_of_their_mean_size": 18.4}, "CCSD(T) against ωB97M-V": {"on_each_member's_sign": {"agree": 6, "disagree": 0}, "on_each_pair's_order": {"agree": 13, "disagree": 0, "too_close_to_tell": 2}, "mean_difference": -0.145, "mean_absolute_difference_as_percent_of_the_mean_size": 7.6, "mean_absolute_difference_in_changes_between_members_as_percent_of_their_mean_size": 7.0}}}]}